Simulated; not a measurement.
{"formula": "MgMn3TiO8", "space_group": "P1", "property": "magnetic ordering temperature, exchange couplings and magnons", "method": {"name": "r²SCAN linear response, with a classical Monte Carlo", "program": "The DFT code and UppASD 6.0.2"}, "notes": ["These values belong to the calculated collinear order, which may well not be the real one, and another order would have others.", "The spins are turned slightly, with all the electrons free to relax, and the energy is mapped on E = −Σ J e·e over pairs of unit vectors, so a positive J favours parallel spins.", "The magnons are from linear spin-wave theory without anisotropy.", "The response leaves out the U with which the crystal was relaxed.", "The Curie–Weiss temperature is much rougher than an ordering temperature, and can have the wrong sign where couplings compete.", "A coupling's neighbours are the number of such pairs that an atom of its first site has, on average.", "An element's sites are numbered as they come in the structure.", "The remaining notes are on the crystal's structure and ground state.", "In our tests on oxides, the gap in r²SCAN with a U missed measured ones by 0.5 eV on average, and was about as often too wide as too narrow.", "r²SCAN+U can choose the wrong magnetic order, or give one to a crystal that really has none."], "caution": "The crystal's structure or ground state is in some doubt; see the notes after the results.", "values": {"neel_temperature_K": 85, "mean_field_temperature_K": 241, "curie_weiss_temperature_K": -142, "model_keeps_the_order": true, "magnon_bandwidth_meV": 46, "fastest_magnon_speed_km_per_s": 3.8, "slowest_magnon_speed_km_per_s": 0.64, "mean_spins_with_what_they_induce_μB": {"Mn1": 3.87, "Mn2": 2.91, "Mn3": 3.96}, "chief_couplings": [{"pair": "Mn1–Mn2", "distance_Å": 2.81, "neighbours": 1, "spins": "opposed", "J_meV": -36.1}, {"pair": "Mn1–Mn2", "distance_Å": 2.95, "neighbours": 1, "spins": "opposed", "J_meV": -9.4}, {"pair": "Mn2–Mn3", "distance_Å": 2.97, "neighbours": 1, "spins": "parallel", "J_meV": 12.3}, {"pair": "Mn2–Mn3", "distance_Å": 3.04, "neighbours": 1, "spins": "parallel", "J_meV": 4.0}, {"pair": "Mn1–Mn3", "distance_Å": 3.02, "neighbours": 1, "spins": "opposed", "J_meV": -17.6}, {"pair": "Mn1–Mn3", "distance_Å": 3.04, "neighbours": 1, "spins": "opposed", "J_meV": -11.6}, {"pair": "Mn1–Mn1", "distance_Å": 6.03, "neighbours": 2, "spins": "opposed", "J_meV": 1.1}]}, "structure": {"cell": {"a": 5.758, "b": 5.851, "c": 5.871, "alpha": 118.32, "beta": 117.52, "gamma": 91.08}, "sites": [["Mg", "1a", 0, 0, 0], ["Mn", "1a", 0.1272, 0.3757, 0.7494], ["Mn", "1a", 0.6166, 0.3754, 0.7515], ["Mn", "1a", 0.6226, 0.8773, 0.2435], ["Ti", "1a", 0.625, 0.3986, 0.2566], ["O", "1a", 0.3826, 0.5861, 0.7538], ["O", "1a", 0.3992, 0.1807, 0.7976], ["O", "1a", 0.4117, 0.1517, 0.2959], ["O", "1a", 0.4161, 0.6332, 0.2538], ["O", "1a", 0.8235, 0.5971, 0.1832], ["O", "1a", 0.8411, 0.1279, 0.2484], ["O", "1a", 0.8594, 0.5894, 0.7159], ["O", "1a", 0.8688, 0.1557, 0.744]], "relaxed_in": "r²SCAN+U (U = 1.7 eV on Mn and 1.4 eV on Ti)", "starting_structure": "a calculated one from the Materials Project"}, "ground_state": {"method": "r²SCAN+U", "program": "dft", "energy_above_hull_meV_per_atom": 94, "magnetic_order": "antiferromagnetic", "kind_of_order_is_decided_in_this_method": false}, "notes_on_the_results": {"notes": ["In this calculation it is an insulator.", "All of one atom's couplings add up to: Mn1 +71.0, Mn2 +63.1, Mn3 +49.7 meV. In such a sum each counts as positive where it favours this order. The model fades them out between 7 and 14 Å, and each sum is of the faded ones, though the chief couplings are given whole. In the model, parallel spins lie 49 meV per spin above this order, with the structure held.", "In the model this order is stable against every small turn, so no spiral, canting or other order lies lower.", "The response is on a k-mesh of 108 points, with a smearing of 0.05 eV.", "With the same couplings, quantum spins that all had one S would have mean-field and Curie–Weiss temperatures (S + 1)/S times as large as these classical ones. But the model's moments differ in size, and if the real spins do too, no such factor holds.", "For Cr, Mn, Fe and Ni, r²SCAN's couplings are usually too strong (judging by Alaei et al., arXiv:2504.15764). Classical spins order too low, which partly hides that in the temperature.", "The remaining notes are on the crystal's structure and ground state.", "The magnetic order is undecided, since the lowest states are too close to rank with confidence.", "The gap depends on the order: in r²SCAN+U and on the same k-points, another state, with a net moment of 3.0 μB per formula unit, has a gap that is 0.25 eV narrower."]}, "run_times": {"this_property": ["r²SCAN single point (26 atoms, 60 k-points, spin-polarised, light settings): 63 s on 16 vCPUs (Intel Xeon).", "r²SCAN single point with exchange couplings (26 atoms, 108 k-points, spin-polarised): 30 min on 16 vCPUs (Intel Xeon).", "UppASD, classical Heisenberg Monte Carlo temperature scan with the model's ground state and spin waves (6 spins and 702 couplings per cell, supercells of some thousands of spins): 3.6 min on 2 vCPUs (AMD EPYC).", "Together these used 8.3 vCPU-hours."]}}